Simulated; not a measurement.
{"formula": "Pd4CuAl3", "space_group": "P4/mmm", "property": "relaxed structure and formation energy", "method": {"name": "r²SCAN", "program": "dft", "known_error": "On alloys and other crystals with few anions or none in our tests, it missed measured formation enthalpies by 0.05 eV per atom and volumes by 1.5% on average. Its competing phases and elements may have used any of our builds. Put on one zero, their energies agreed within 0.13 meV per atom in nine of ten, but about one magnetic run in fifty ended in another state."}, "notes": ["A learned potential took the relaxation's first steps, and DFT finished it. No distortion of lower symmetry was looked for, except any that an order of spins or orbitals brings, so the crystal may be unstable against one.", "The hull is built from a list of measured and predicted phases of these elements, in the same method. Most of those were relaxed by a learned potential and then loosely by DFT, which in a few left the potential's cell as it was.", "In our tests the cohesive energies of 22 transition metals missed by 0.4 eV per atom on average, and a compound carries its elements' errors in proportion.", "The states at the Fermi level are averaged over about 0.1 eV.", "A label such as Pd1 counts that element's sites, in the structure's order.", "The formation energy is relative to fcc Pd (ferromagnetic in r²SCAN, unlike the real metal; the moments lower that metal by about 10 meV per Pd atom), fcc Cu and fcc Al.", "Our list of phases has no other structure of this formula, so none was compared."], "values": {"formation_energy_eV_per_atom": -0.752, "energy_above_hull_meV_per_atom": 31, "cohesive_energy_eV_per_atom": 4.64, "band_gap_eV": 0.0, "states_at_fermi_level_per_eV_per_atom": 0.32, "unenhanced_sommerfeld_coefficient_mJ_per_K2_per_mol_of_atoms": 0.76, "density_g_per_cm3": 8.51, "volume_Å3_per_atom": 13.91, "magnetic_order": "none", "dimensions_of_bonding": 3, "is_polar": false, "nearest_neighbours_Å": {"Pd–Al": 2.57, "Pd–Cu": 2.63}, "neighbours": {"Pd1": "4 Al at 2.57 Å, 4 Cu at 2.63 Å and 6 Pd (1 at 2.98, 1 at 3.02 and 4 at 3.04 Å)", "Pd2": "8 Al (4 at 2.64 and 4 at 2.66 Å) and 6 Pd (1 at 2.98, 4 at 3.04 and 1 at 3.06 Å)", "Cu": "8 Pd at 2.63 Å, 2 Al at 2.92 Å and 4 Cu at 3.04 Å", "Al1": "8 Pd at 2.64 Å and 6 Al (4 at 3.04 and 2 at 3.10 Å)", "Al2": "8 Pd (4 at 2.57 and 4 at 2.66 Å), 1 Cu at 2.92 Å and 5 Al (4 at 3.04 and 1 at 3.10 Å)"}, "lowest_mixture_of_other_formulas": [{"formula": "PdAl", "space_group": "P2_13", "share_of_atoms": 0.5, "formation_energy_eV_per_atom": -0.926, "structure_is_from": "the Materials Project"}, {"formula": "Pd2CuAl", "space_group": "I4/mmm", "share_of_atoms": 0.5, "formation_energy_eV_per_atom": -0.64, "structure_is_from": "OQMD"}], "energy_above_that_mixture_meV_per_atom": 31}, "structure": {"cell": {"a": 3.039, "c": 12.047}, "sites": [["Pd", "2g", 0, 0, 0.1255], ["Pd", "2g", 0, 0, 0.3728], ["Cu", "1c", 0.5, 0.5, 0], ["Al", "1d", 0.5, 0.5, 0.5], ["Al", "2h", 0.5, 0.5, 0.2428]], "relaxed_in": "r²SCAN", "before_relaxation": {"source": "a calculated one from the Alexandria database", "space_group": "P4/mmm", "cell": {"a": 3.118, "c": 11.804}, "sites": [["Pd", "2g", 0, 0, 0.1269], ["Pd", "2g", 0, 0, 0.3747], ["Cu", "1c", 0.5, 0.5, 0], ["Al", "1d", 0.5, 0.5, 0.5], ["Al", "2h", 0.5, 0.5, 0.2428]]}}, "notes_on_the_results": {"notes": ["The relaxed crystal is itself among the listed phases, one from Alexandria.", "No lower state came from starting with parallel spins."]}, "run_times": {"relaxation_and_ground_state": ["The learned potential PET-MAD, first guess at the structure, which DFT may not use (8 atoms): 15 s on 4 vCPUs (AMD EPYC).", "r²SCAN single point, 5 runs (8 atoms): from 6 s (256 k-points, light settings) to 16 s (768 k-points) on 4 vCPUs (AMD EPYC), summing to 50 s.", "r²SCAN relaxation (8 atoms, 324 k-points, 7 steps): 16 s on 4 vCPUs (AMD EPYC).", "r²SCAN relaxation (8 atoms, 768 k-points, 6 steps): 9 s on 16 vCPUs (AMD EPYC).", "r²SCAN single point with band energies (8 atoms, 392 k-points, bands at 196 k-points): 20 s on 4 vCPUs (AMD EPYC).", "Together these used 9.1 vCPU-minutes."]}}